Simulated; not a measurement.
{"formula": "GdScO3", "space_group": "Pnma", "property": "each d shell's own U and V, and the gap and moments with them", "method": {"name": "linear response for U and V in r²SCAN, starting from the crystal as relaxed in r²SCAN", "program": "dft", "settings": {"element": "Sc"}, "run_in": "r²SCAN+U+V", "as_run": ["The DFT code calculated U and V by linear response in r²SCAN, from small finite shifts of the levels, in the ground state's magnetic order and with no atom moved, and repeated that until they were self-consistent."], "by_quantity": ["band gap, spin moment of Gd: r²SCAN with its own U and V"], "in_general": "U, the repulsion within a d shell, and V, that with the ligands' p shells, come from their occupations' response to shifted levels, self-consistently in r²SCAN, on the ground state's structure and magnetic order. A U belongs to its functional and orbitals, here the 2+ ions'. Gaps missed measured ones by 0.4 eV on average in chlorides, bromides and chalcogenides, and 1 in oxides. MnF₂'s is over 3 eV too narrow. The DFT code calculates the states, their responses and each U and V. Our own scripts take means, gaps and orbitals' shares from its outputs, and the middle of any V that it gives only as a range.", "caveats": ["The f shell of Gd gets no U, so a gap that ends in f states comes out too narrow.", "U and V are calculated, but the orbitals on which they act were chosen here partly for giving gaps nearer to some measured ones, perhaps including this crystal's."]}, "notes": ["The DFT code calculated U and V by linear response in r²SCAN, from small finite shifts of the levels, in the ground state's magnetic order and with no atom moved, and repeated that until they were self-consistent."], "structure": {"cell": {"a": 5.75, "b": 7.944, "c": 5.479}, "sites": [["Gd", "4c", 0.0609, 0.25, 0.4819], ["Sc", "4a", 0, 0, 0], ["O", "4c", 0.4498, 0.25, 0.6221], ["O", "8d", 0.1953, 0.5638, 0.6929]], "relaxed_in": "r²SCAN", "starting_structure": "a measured one from the Crystallography Open Database"}, "values": {"mean_U_by_linear_response_in_r²SCAN_in_eV": 4.54, "mean_V_to_the_ligands_by_linear_response_in_r²SCAN_in_eV": 0.87, "band_gap_by_r²SCAN+U+V_in_eV": 4.86, "band_gap_by_r²SCAN+U_with_its_own_U_and_no_V_in_eV": 4.87, "largest_moment_of_an_atom_by_r²SCAN+U+V_in_μB": 6.85}, "notes_on_the_results": {"notes": ["U: Sc 4.54 eV. V: Sc–O 0.86 eV at 2.09 Å and 0.84 eV at 2.12 Å, with 0.89 eV at lengths between.", "The f shell of Gd gets no U, so a gap that ends in f states comes out too narrow. With U and V, Gd has 6.85 μB.", "Raising the d levels of one Sc atom drives electrons out of its shell at 0.163 per eV with the potential held, and at 0.0977 once the other electrons have responded. U is roughly the difference of those two rates' reciprocals.", "Occupations of the natural d orbitals, out of 1: Sc, 1.09 electrons, 0.17 × 2, 0.07 × 3 of each spin.", "Band gap: U and V give 4.86 eV, the same U alone gives 4.87 eV, and plain r²SCAN gives 4.62 eV.", "Within 0.3 eV of the k-mesh's band edges, the valence band is 92% O p, and the conduction band almost wholly of other orbitals than Sc d and O p. Here d is counted on the 2+ ions' orbitals, and the other orbitals are all the rest, such as s bands and the other cations' empty shells."]}, "run_times": {"this_calculation": ["r²SCAN+U+V self-consistent Hubbard parameters by finite-difference linear response in the cell and a supercell, with ground states and bands (160 atoms, 2 k-points, spin-polarised): 73 min on 60 vCPUs (AMD EPYC)."]}}